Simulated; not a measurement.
{"formula": "C6H12N2O5S", "space_group": "P-1", "property": "electric field gradients and quadrupole couplings", "method": {"name": "r²SCAN+rVV10", "program": "dft", "known_error": "In our tests on 74 crystals, 83 quadrupole couplings of various elements lay typically 10% from the measured ones, and within 25% four times in five, though small ones can be far off."}, "notes": ["The gradients are for atoms at rest. Vzz is the tensor's principal value of largest size. A coupling is the size of eQVzz/h, for the isotope's tabulated quadrupole moment Q (Stone, IAEA, INDC(NDS)-0833, 2021). A site's number counts its element's sites in the structure's order.", "Our tests had no ²H, and no ¹⁴N in a molecule. Where water or a CH₃, NH₃ or NH₄ group turns, a measured coupling is an average, and can be far smaller.", "The remaining notes are on the crystal's structure and ground state.", "In a crystal of molecules, the gap in r²SCAN+rVV10 was typically 35 to 45% narrower than by G₀W₀ in our tests."], "caution": "Some of these results are doubtful; see the notes after them.", "values": {"sites": {"C1": {"Vzz_1e21_V_per_m2": -2.87, "asymmetry": 0.82}, "C2": {"Vzz_1e21_V_per_m2": 3.08, "asymmetry": 0.57}, "C3": {"Vzz_1e21_V_per_m2": 3.34, "asymmetry": 0.27}, "C4": {"Vzz_1e21_V_per_m2": 4.48, "asymmetry": 0.08}, "C5": {"Vzz_1e21_V_per_m2": 2.91, "asymmetry": 0.29}, "C6": {"Vzz_1e21_V_per_m2": -3.45, "asymmetry": 0.72}, "H1": {"Vzz_1e21_V_per_m2": 2.71, "asymmetry": 0.04, "isotope": "2H", "quadrupole_coupling_size_MHz": 0.187, "highest_NQR_line_MHz": 0.142}, "H2": {"Vzz_1e21_V_per_m2": 2.54, "asymmetry": 0.08, "isotope": "2H", "quadrupole_coupling_size_MHz": 0.176, "highest_NQR_line_MHz": 0.135}, "H3": {"Vzz_1e21_V_per_m2": 2.53, "asymmetry": 0.02, "isotope": "2H", "quadrupole_coupling_size_MHz": 0.175, "highest_NQR_line_MHz": 0.132}, "H4": {"Vzz_1e21_V_per_m2": 4.04, "asymmetry": 0.11, "isotope": "2H", "quadrupole_coupling_size_MHz": 0.279, "highest_NQR_line_MHz": 0.217}, "H5": {"Vzz_1e21_V_per_m2": 2.61, "asymmetry": 0.09, "isotope": "2H", "quadrupole_coupling_size_MHz": 0.18, "highest_NQR_line_MHz": 0.139}, "H6": {"Vzz_1e21_V_per_m2": 2.78, "asymmetry": 0.01, "isotope": "2H", "quadrupole_coupling_size_MHz": 0.192, "highest_NQR_line_MHz": 0.144}, "H7": {"Vzz_1e21_V_per_m2": 2.53, "asymmetry": 0.04, "isotope": "2H", "quadrupole_coupling_size_MHz": 0.175, "highest_NQR_line_MHz": 0.133}, "H8": {"Vzz_1e21_V_per_m2": 2.18, "asymmetry": 0.04, "isotope": "2H", "quadrupole_coupling_size_MHz": 0.15, "highest_NQR_line_MHz": 0.114}, "H9": {"Vzz_1e21_V_per_m2": 2.73, "asymmetry": 0.07, "isotope": "2H", "quadrupole_coupling_size_MHz": 0.189, "highest_NQR_line_MHz": 0.145}, "H10": {"Vzz_1e21_V_per_m2": 2.4, "asymmetry": 0.17, "isotope": "2H", "quadrupole_coupling_size_MHz": 0.166, "highest_NQR_line_MHz": 0.132}, "H11": {"Vzz_1e21_V_per_m2": 2.85, "asymmetry": 0.08, "isotope": "2H", "quadrupole_coupling_size_MHz": 0.197, "highest_NQR_line_MHz": 0.152}, "H12": {"Vzz_1e21_V_per_m2": 3.51, "asymmetry": 0.13, "isotope": "2H", "quadrupole_coupling_size_MHz": 0.243, "highest_NQR_line_MHz": 0.19}, "O1": {"Vzz_1e21_V_per_m2": 13.3, "asymmetry": 0.1, "isotope": "17O", "quadrupole_coupling_size_MHz": 8.24, "highest_NQR_line_MHz": 2.47}, "O2": {"Vzz_1e21_V_per_m2": 13.2, "asymmetry": 0.02, "isotope": "17O", "quadrupole_coupling_size_MHz": 8.2, "highest_NQR_line_MHz": 2.46}, "O3": {"Vzz_1e21_V_per_m2": -14.0, "asymmetry": 0.83, "isotope": "17O", "quadrupole_coupling_size_MHz": 8.66, "highest_NQR_line_MHz": 2.36}, "O4": {"Vzz_1e21_V_per_m2": 13.4, "asymmetry": 0.06, "isotope": "17O", "quadrupole_coupling_size_MHz": 8.3, "highest_NQR_line_MHz": 2.49}, "O5": {"Vzz_1e21_V_per_m2": 13.4, "asymmetry": 0.18, "isotope": "17O", "quadrupole_coupling_size_MHz": 8.28, "highest_NQR_line_MHz": 2.47}, "N1": {"Vzz_1e21_V_per_m2": 3.52, "asymmetry": 0.2, "Vzz_axis": "towards a neighbouring C", "isotope": "14N", "quadrupole_coupling_size_MHz": 1.74, "highest_NQR_line_MHz": 1.39}, "N2": {"Vzz_1e21_V_per_m2": 2.19, "asymmetry": 0.16, "Vzz_axis": "at 88° to the line to its nearest atom, an H", "isotope": "14N", "quadrupole_coupling_size_MHz": 1.08, "highest_NQR_line_MHz": 0.855}, "S": {"Vzz_1e21_V_per_m2": 0.89, "asymmetry": 0.62, "isotope": "33S", "quadrupole_coupling_size_MHz": 1.49, "highest_NQR_line_MHz": 0.791}}}, "structure": {"cell": {"a": 5.215, "b": 6.805, "c": 12.315, "alpha": 80.31, "beta": 83.02, "gamma": 86.24}, "sites": [["C", "2i", 0.056, 0.2565, 0.2662], ["C", "2i", 0.0764, 0.2736, 0.3843], ["C", "2i", 0.0788, 0.2187, 0.0453], ["C", "2i", 0.1314, 0.6801, 0.9046], ["C", "2i", 0.1435, 0.6607, 0.7939], ["C", "2i", 0.2707, 0.1367, 0.1088], ["H", "2i", 0.0924, 0.2033, 0.9586], ["H", "2i", 0.1669, 0.4135, 0.3867], ["H", "2i", 0.1487, 0.7447, 0.4659], ["H", "2i", 0.1677, 0.6849, 0.2032], ["H", "2i", 0.199, 0.1507, 0.4214], ["H", "2i", 0.284, 0.6155, 0.9538], ["H", "2i", 0.2832, 0.844, 0.562], ["H", "2i", 0.2843, 0.5922, 0.569], ["H", "2i", 0.3042, 0.5793, 0.7547], ["H", "2i", 0.3942, 0.0873, 0.2643], ["H", "2i", 0.44, 0.0518, 0.08], ["H", "2i", 0.4539, 0.703, 0.1675], ["O", "2i", 0.0147, 0.2185, 0.6522], ["O", "2i", 0.3032, 0.1641, 0.7944], ["O", "2i", 0.3024, 0.6437, 0.1489], ["O", "2i", 0.4285, 0.3764, 0.6186], ["O", "2i", 0.4192, 0.0199, 0.628], ["N", "2i", 0.1787, 0.7271, 0.5488], ["N", "2i", 0.2534, 0.1568, 0.2159], ["S", "2i", 0.2896, 0.1967, 0.6735]], "relaxed_in": "r²SCAN+rVV10", "starting_structure": "a measured one from the Crystallography Open Database"}, "ground_state": {"method": "r²SCAN+rVV10", "program": "dft", "energy_above_hull_meV_per_atom": 134, "magnetic_order": "none"}, "notes_on_the_results": {"notes": ["By Löwdin's projections, N1's p orbital along the axis of Vzz holds 1.24 electrons, and the two across it 1.43 each on average; N2's p orbital along the axis of Vzz holds 1.19 electrons, and the two across it 1.36 each on average. These counts move charge from anions to cations, so they compare only between sites with like neighbours, and to about 0.03 electron. In our tests an imbalance of under 0.2 electron followed the gradient poorly.", "Where the asymmetry is near 1, Vzz's sign and axis say little."]}, "run_times": {"this_property": ["r²SCAN+rVV10 single point with electric field gradients (52 atoms, 105 k-points): 20 s on 16 vCPUs (AMD EPYC).", "r²SCAN+rVV10 single point (52 atoms, 105 k-points): 28 s on 16 vCPUs (AMD EPYC).", "Together these used 13 vCPU-minutes."]}}